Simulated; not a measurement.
{"formula": "BaGa2Te2Se2", "space_group": "Cccm", "property": "large polarons", "method": {"name": "r²SCAN+rVV10, by Fröhlich's model and Feynman's solution of it, from the band masses, the Born charges and the vibrations at Γ, with the response to a field in r²SCAN", "program": "dft", "known_error": "In our tests on six simple semiconductors and halides, the electrons' coupling lay within 20% of the value that follows from measurements in five (listed by Devreese, arXiv:cond-mat/0004497) and was half of it in CuCl (whose measured phonon we took from memory), and holes, edges of d or f bands and compounds of Pb, Bi or Po weren't tested."}, "notes": ["Spin–orbit coupling is left out. Where an edge is made of the levels of Te or Se, other than s levels, it can change that carrier's mass severalfold, and the other values change with the mass.", "Masses are in electron masses, at the polar phonons' energy from each band edge, and α is the Fröhlich coupling. The model leaves out short-range forces, which can trap a carrier whatever its α.", "Here k is in the reciprocal vectors of the cell that is given.", "The remaining notes are on the crystal's structure and ground state.", "The gap in r²SCAN+rVV10 is typically 20 to 30% too narrow, by our tests.", "With spin–orbit coupling a gap in r²SCAN+rVV10 is usually too narrow, so it needn't be nearer the real one than the gap without."], "caution": "Some of these results are doubtful; see the notes after them.", "values": {"electron_frohlich_coupling": 0.919, "electron_polaron_binding_meV": 19, "electron_polaron_mass_m_e": 0.39, "hole_frohlich_coupling": 1.49, "hole_polaron_binding_meV": 30, "hole_polaron_mass_m_e": 0.96, "mean_longitudinal_polar_phonon_meV": 20}, "structure": {"cell": {"a": 6.545, "b": 11.786, "c": 11.665}, "sites": [["Ba", "4a", 0, 0, 0.25], ["Ga", "8l", 0.0122, 0.2593, 0], ["Te", "8k", 0.25, 0.25, 0.3297], ["Se", "8l", 0.2338, 0.0916, 0]], "relaxed_in": "r²SCAN+rVV10", "starting_structure": "a calculated one, made by putting other elements into a structure from the Materials Project or the Crystallography Open Database and relaxing it with the learned potential PET-OMat"}, "ground_state": {"method": "r²SCAN+rVV10", "program": "dft", "energy_above_hull_meV_per_atom": 19, "magnetic_order": "none"}, "notes_on_the_results": {"notes": ["ε∞ is 6.45 and ε₀ is 10.3, and 1/ε∞ − 1/ε₀, as a mean over directions, is 0.0585. The longitudinal polar modes that screen most lie between 9 and 32 meV. One mean stands for them only roughly.", "Electrons, at the zone-boundary point k = (0, 1, 0): the conductivity mass is 0.33, and α uses ⟨√m⟩² = 0.33. Summed over the polar modes, α is 0.92, and with a mean phonon of 20 meV the length √(ħ/2mω) is 23.8 Å. The polaron is bound by 18.6 meV, and its mass is 0.39.", "Holes, at a point near k = (0, 0.33, 0): the conductivity mass is 0.67, and α uses ⟨√m⟩² = 0.85. Summed over the polar modes, α is 1.49, and with a mean phonon of 20 meV the length √(ħ/2mω) is 14.9 Å. The polaron is bound by 30.4 meV, and its mass is 0.96. With the band's anisotropy, the coupling is taken to add to the polaron's mass as α = 1.89 would in a round band. By direction and band, the masses run from about 0.32 to 3.7 or more, so one mass stands for them only roughly.", "With so narrow a calculated gap, ε∞ and a light band's mass can be far off, and the polarons' values with them."]}, "run_times": {"this_property": ["r²SCAN+rVV10 finite-difference Γ-point phonons with their ground state (14 atoms, 48 k-points): 90 s on 16 vCPUs (AMD EPYC).", "r²SCAN DFPT permittivity and Born charges with their ground state (14 atoms, 48 k-points, further k-points of its own for the field's response): 88 s on 16 vCPUs (AMD EPYC).", "r²SCAN+rVV10 single point with band energies, 2 runs (14 atoms, 24 k-points): 11 s (bands at 56 k-points) and 22 s (bands at 99 k-points) on 16 vCPUs.", "r²SCAN+rVV10 single point with band energies, 3 runs (14 atoms, 24 k-points): from 27 s (bands at 1 k-point) to 28 s (bands at 6 k-points) on 4 vCPUs (Intel Xeon), summing to 83 s.", "Together these used 62 vCPU-minutes."]}}